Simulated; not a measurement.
{"property": "capture of carriers at a defect's level", "host": "wurtzite AlN", "formula": "AlN", "space_group": "P6_3mc", "defect": "Ge on a site of N", "symbol": "Ge_N", "level": "(+5/+4)", "series": ["Capture at the levels of Ge_N in wurtzite AlN", "Capture at the (+5/+4) level of Ge_N in wurtzite AlN, alone and with a neighbouring defect", "Capture at the (+5/+4) level of defects on a site of N in wurtzite AlN", "Capture at the (+5/+4) level of Ge on an anion's site, in several hosts"], "method": "Every value is calculated by DFT, and not measured, in our plane-wave PAW DFT code. Each is under its method's name: the screened hybrid HSE06; DD-r²SCAN, which is r²SCAN with a share of 1/ε∞ = 0.236 of unscreened exact exchange; the middle-range hybrid HISS; or plain r²SCAN, whose gap is too narrow. The cell has 160 sites, on r²SCAN's lattice, with one mean-value k-point and smooth cutoffs centred on 480 eV (HSE06 and HISS) and 510 eV (DD-r²SCAN and r²SCAN). Each charge's start came from a search of many sites, shapes and spins in r²SCAN and HSE06. HSE06 relaxed those starts. To find two states that a downhill path joins, one charge's structure is then given the other charge and relaxed. Each method relaxed both states at those spins, and followed each along the line through the minima, with closed shells kept unpolarised. Lower electronic states were searched for at both minima's structures, and not at the other points. The points take a looser SCF tolerance than the default, which moved a test's energy by under 0.2 meV. Where the carrier leaves its orbital on the defect, the difference of the two curves is extended as a straight line. Levels have Kumagai and Oba's correction (Phys. Rev. B 89, 195205), and count from that method's own band edges. The ions beyond the cell are added, as a second vibration that a point charge displaces, to the relaxation energies, Huang–Rhys factors, light, barriers and cross-sections. Cross-sections follow Alkauskas, Yan and Van de Walle (Phys. Rev. B 90, 075202), on each method's anharmonic curves. All take HSE06's electron–phonon coupling with the bands within 26 meV of the edge, uncorrected for the cell's charge, and a point charge's Sommerfeld factor at HSE06's harmonic mean mass. That analysis is by our own code. There is no spin–orbit coupling, dispersion term, vibrational entropy or narrowing of the gap by vibrations.", "lab_check": {"result": "This kind missed most of the marks that were set before it was compared with measurements. Only its levels passed. The figures are HSE06's, mostly for Si, Ge and GaN, and no gate oxide or silicon nitride was checked.", "levels": "Passed in HSE06 and DD-r²SCAN, and missed in the other two. 55 of 57 were found, and missed by 0.13 eV on average (10% of the gap), and by up to 0.67. DD-r²SCAN's missed by 0.13, HISS's by 0.18 and r²SCAN's by 0.28. Differences within a host missed by 0.14 eV, which is 90% of their mean size, though those over 0.2 eV had the right sign in 93% of pairs. The only three in oxides (Ga₂O₃ and ZnO) were all about 0.4 eV too shallow (34 to 71% of their depth). HSE06's gaps of GaN and AlN are 8% too narrow, and the other hybrids' 5 to 16% too wide. Oxides' gaps may be further off.", "relaxation_energies": "Missed. 20 were too large by 0.17 eV on average (53% of the measured mean), as an offset and not a factor, and the other hybrids' were larger still. In GaN about 0.07 eV of that comes from how the measured ones are defined. Changes within a host were good to 28%, and those over 0.1 eV had the right sign in 96% of pairs. Ten phonon energies were 37% too low, largely as they leave out the ions beyond the cell.", "light": "Missed. All 16 energies were too low, by 0.45 eV on average (17%; DD-r²SCAN's missed by 12% and HISS's by 11%) and by up to 1.3 in ZnO, though changes over 0.2 eV within a host all had the right sign. Ten widths in GaN were within 11% on average, but their order was unreliable.", "cross_sections": "Missed badly. 30 of 44 got a value. The 16 that release under three times their relaxation energy were off by a median factor of 10, and by up to 10⁵. The other 14 were off by a median factor of about 6,000, and by up to 10¹⁰ or more, nearly all too low, as were all 7 at attractive centres.", "barriers": "Missed. The cross-sections' own had a value for only 11, which missed by 0.02 eV on average, or as much as their size. Of the 16 classical barriers on the curves, 8 were under 0.1 eV, and the rest were 0.12 to 2.3 eV. So a high barrier or a small cross-section here doesn't show that the real capture is slow."}, "known_error": "A random sample, of 69 levels of 25 defects, was repeated in HSE06 in a cell about twice as large, at one k-point. In gaps over 2 eV the levels moved by 0.3% of the gap on average, the relaxation energies by 1.5% of their mean and the barriers by 5% of theirs. In narrower gaps those were 1.3%, 7% and 27%, the last mostly in a few cases. Cross-sections typically moved under twofold, but at worst by over 10⁵ (in Ge). By the later, fuller set of those repeats, about one in nine distances between the minima, and one in seven Huang–Rhys factors, moved by 10% or more. Searching 26 crossings in all coordinates changed their barriers by about 20% of their mean, and lowered 5 by over 0.1 eV. In a small cell, VASP's HSE06 repeated 172 sums of the two relaxation energies to 0.3% of their mean in the wider gaps, and to 0.5% in the narrower. In one more it ended in another electronic state, and was 55% higher. A barrier that rests on an extended curve is rough. Searching 47 defects again, with three times the random moves, found a state that was over 0.1 eV lower at 5 of their 154 stable charges (3%), all in oxides.", "definitions": "Q is the mass-weighted distance along the straight line from the higher charge's minimum (x = 0) to the lower's (x = 1). A charge's relaxation energy is its energy at the other's structure above its own minimum. Its phonon energy is from the cell's curvature along Q about that minimum, and its Huang–Rhys factor counts the phonons in its relaxation. A barrier on the curves is the least classical energy at which the two states meet, with the carrier at its band's edge. Tunnelling or a crossing off the line can make a real activation energy far lower, and a repulsive centre's field adds to it. Marcus's is (released − λ)²/4λ, for the mean relaxation energy λ, where the two are within twofold. A capture is inverted if it releases more than the final charge's relaxation energy. Light's energies are vertical ones, between the level and that band's edge. They're given where they lie in the gap and both charges keep the carrier on the defect, and don't show that it glows. A width is at half height, for a Gaussian. It takes one vibration along the line for all those in the cell, and so is narrower than they would give wherever soft and stiff ones both take part. A cross-section is for direct capture by many phonons alone, into one final structure, and is the coefficient over √(3kT/m), with the density-of-states mass. It leaves out capture through excited or hydrogen-like states, other vibrations, Auger capture and light, so a real one can be far larger. The carrier is taken to be in its band, though many oxides trap holes by themselves. A host's atom between the sites, with an empty site beside it, has sometimes just swung aside by about 1 Å, with its bonds whole. A small v is a vacancy.", "notes_with_values_in_HSE06_unless_they_name_another_method": ["Some of these results are doubtful; see the notes after them."], "band_gap_eV": {"HSE06": 5.59, "DD-r²SCAN": 6.65, "HISS": 6.62, "r²SCAN": 4.91}, "level_above_valence_band_eV": {"HSE06": 1.5, "DD-r²SCAN": 1.86, "HISS": 1.91, "r²SCAN": 0.76}, "distance_between_the_minima_u½Å": {"HSE06": 8.53, "DD-r²SCAN": 8.71, "HISS": 8.68, "r²SCAN": 8.8}, "longest_move_of_an_atom_Å": {"HSE06": 0.83, "DD-r²SCAN": 0.85, "HISS": 0.85, "r²SCAN": 0.86}, "part_of_each_relaxation_energy_from_ions_beyond_the_cell_eV": 0.2, "states": [{"charge": 5, "net_spin_μB": 0, "structure_in_HSE06": "One Al lies between the sites, with 5 N at 1.81 to 2.09 Å, 4 Al at 2.40 to 2.52 Å and 1 Ge at 2.54 Å. One Ge lies 0.98 Å from a 4-fold site of Al, with 3 N at 1.98 to 2.10 Å and 1 Al at 2.54 Å. A 4-fold site of N is empty, 3.52 Å from the Al and 1.37 Å from the Ge. Those two atoms are 2.54 Å apart. Of the host's other atoms, these have drawn together: N–Al from 3.08 to 2.09 Å.", "relaxation_energy_eV": {"HSE06": 1.85, "DD-r²SCAN": 1.89, "HISS": 1.96, "r²SCAN": 1.7}, "phonon_energy_meV": {"HSE06": 30, "DD-r²SCAN": 30, "HISS": 31, "r²SCAN": 29}, "Huang_Rhys_factor": {"HSE06": 57.0, "DD-r²SCAN": 57.0, "HISS": 59.0, "r²SCAN": 53.0}}, {"charge": 4, "net_spin_μB": 1, "structure_in_HSE06": "One Al lies between the sites, with 4 N at 1.83 to 1.97 Å, 2 Al at 2.52 to 2.54 Å and 1 Ge at 2.56 Å. One Ge lies 0.99 Å from a 4-fold site of N, with 2 N at 1.93 to 2.17 Å and 3 Al at 2.36 to 2.58 Å. A 4-fold site of Al is empty, 1.00 Å from the Al and 1.63 Å from the Ge. Those two atoms are 2.56 Å apart. Of the host's other atoms, these have drawn together: Al–N from 3.08 to 2.25 Å. Of the host's other atoms, these have drawn apart: Al–N from 1.90 to 2.86 Å.", "relaxation_energy_eV": {"HSE06": 1.41, "DD-r²SCAN": 1.62, "HISS": 1.69, "r²SCAN": 1.45}, "phonon_energy_meV": {"HSE06": 18, "DD-r²SCAN": 20, "HISS": 20, "r²SCAN": 19}, "Huang_Rhys_factor": {"HSE06": 67.0, "DD-r²SCAN": 73.0, "HISS": 76.0, "r²SCAN": 69.0}}], "electron_capture": {"reaction": "Ge_N(+5) + e⁻ → Ge_N(+4)", "centre": "attractive", "energy_released_eV": {"HSE06": 4.09, "DD-r²SCAN": 4.79, "HISS": 4.71, "r²SCAN": 4.15}, "barrier_on_the_curves_eV": {"HSE06": "not found, as too few points count", "DD-r²SCAN": "not found, as too few points count", "HISS": "not found, as too few points count", "r²SCAN": "not found, as too few points count"}, "Marcus's_barrier_eV": {"HSE06": 0.93, "DD-r²SCAN": 1.32, "HISS": 1.13, "r²SCAN": 1.05}, "emitted_light_eV": {"HSE06": 2.68, "DD-r²SCAN": 3.17, "HISS": 3.01, "r²SCAN": 2.69}, "no_cross_section": "The curves give none."}, "hole_capture": {"reaction": "Ge_N(+4) + h⁺ → Ge_N(+5)", "centre": "repulsive", "energy_released_eV": {"HSE06": 1.5, "DD-r²SCAN": 1.86, "HISS": 1.91, "r²SCAN": 0.76}, "barrier_on_the_curves_eV": {"HSE06": 0.05, "DD-r²SCAN": 0.0, "HISS": 0.0}, "Marcus's_barrier_eV": {"HSE06": 0.0, "DD-r²SCAN": 0.0, "HISS": 0.0, "r²SCAN": 0.11}, "absorbed_light_that_frees_the_carrier_eV": {"HSE06": 2.91, "DD-r²SCAN": 3.47, "HISS": 3.61, "r²SCAN": 2.21}, "doubts_on_the_cross_section": "In HSE06 the curves cross close to the minimum at which the coupling was taken, where a coupling that is linear in the move vanishes, so the cross-section may be off tenfold or more, mostly by being too small. A point charge overstates the repulsion of so heavy or weakly screened a carrier.", "direct_multiphonon_cross_section_at_300_K_cm²": {"HSE06": "under 1e-24", "r²SCAN": "under 1e-24"}, "in_HSE06": {"coupling_eV_per_u½Å": 0.0078, "coupling_taken_at": "Ge_N(+4)", "Sommerfeld_factor_at_300_K": 3.8e-10}}, "agreement_between_methods": {"the_level_lies": {"in the gap's lower half": "HSE06, DD-r²SCAN, HISS and r²SCAN"}, "the_electron's_capture_is": {"inverted": "HSE06, DD-r²SCAN, HISS and r²SCAN"}, "the_hole's_capture_is": {"not inverted": "HSE06, DD-r²SCAN, HISS and r²SCAN"}, "range_of_λ_among_the_hybrids_as_percent_of_its_mean": 12}, "atoms_in_HSE06": {"orbital_that_takes_the_carrier": "By Löwdin's projections at x = 0.43 and one k-point, which can make like atoms differ, it has 48% on Ge1 (mostly p), 12% on N2 (mostly p) and 8% on Al3 (mostly p), and 2% on the half of the atoms that is furthest from the defect.", "bonds_and_near_distances_that_change_most_Å_from_+5_to_+4": ["N2–Ge1 1.980 → 2.947", "Al1–N5 2.069 → 2.970", "Al1–N4 2.054 → 2.821", "Al6–N6 2.202 → 2.856", "Al6–N9 2.849 → 2.249", "Al3–Ge1 3.104 → 2.575"], "columns": "atom | place at x = 0, in Å from the defect's middle | move to x = 1, in Å | moments at x = 0 and 1, in μB | Bader charges likewise", "nearest_atoms": ["Ge1 | 0.16 -0.09 -0.67 | 0.30 -0.60 -0.21 | 0.00 0.42 | 0.97 0.23", "Al1 | -1.47 0.85 1.05 | 0.69 -0.21 -0.41 | 0.00 0.08 | 2.49 2.42", "N1 | -0.28 0.16 2.23 | -0.01 0.04 0.06 | 0.00 0.02 | -2.45 -2.48", "N2 | -0.28 1.82 -0.37 | -0.04 0.28 0.03 | 0.00 0.07 | -2.27 -2.46", "N3 | -1.72 -0.67 -0.37 | 0.06 -0.06 0.01 | 0.00 0.02 | -2.27 -2.30", "N4 | -1.73 2.67 1.97 | -0.06 0.15 0.15 | 0.00 0.00 | -2.51 -2.47", "N5 | -3.19 0.15 1.97 | -0.14 -0.01 0.12 | 0.00 0.00 | -2.51 -2.47", "N6 | -0.22 0.13 -2.72 | 0.09 -0.06 0.17 | 0.00 0.02 | -2.33 -2.18", "Al2 | 3.04 0.26 0.29 | -0.02 0.04 0.02 | 0.00 0.03 | 2.41 2.41", "Al3 | 1.31 -2.81 0.29 | -0.02 -0.03 -0.01 | 0.00 0.06 | 2.41 2.42", "Al4 | -1.86 3.00 0.05 | -0.03 0.00 0.17 | 0.00 0.01 | 2.48 2.48", "Al5 | -3.52 0.10 0.04 | 0.08 0.07 0.17 | 0.00 0.00 | 2.48 2.47", "N7 | -0.25 -3.43 -0.40 | -0.03 -0.06 0.00 | 0.00 0.07 | -2.47 -2.45", "N8 | 1.32 -2.61 -2.92 | -0.01 0.01 -0.07 | 0.00 0.05 | -2.47 -2.45", "Al6 | -0.30 0.18 -4.92 | 0.01 0.00 -0.48 | 0.00 0.00 | 2.48 2.47", "N9 | -0.23 0.13 -7.77 | -0.01 0.01 0.12 | 0.00 0.00 | -2.47 -2.50"]}, "curves_in_HSE06": {"columns": "x | Q in u½Å | the cell's energy in eV above its own minimum, of Ge_N(+5) | of Ge_N(+4). Brackets mark a point that the curve leaves out, as one charge's electrons are changing their state there or before it, and a dash one that wasn't obtained.", "points": ["-0.42 | -3.58 | 2.667 | (4.145)", "-0.34 | -2.86 | 1.454 | (2.882)", "-0.24 | -2.06 | 0.635 | (2.005)", "-0.17 | -1.45 | 0.275 | (1.600)", "0.00 | 0.00 | 0.000 | (1.210)", "0.14 | 1.22 | 0.113 | 0.980", "0.29 | 2.44 | 0.354 | 0.749", "0.43 | 3.65 | 0.633 | 0.543", "0.57 | 4.87 | 0.904 | 0.350", "0.71 | 6.09 | 1.153 | 0.179", "0.86 | 7.31 | 1.392 | 0.052", "1.00 | 8.53 | 1.647 | 0.000", "1.24 | 10.61 | 2.250 | 0.215", "1.40 | 11.90 | 2.833 | 0.637", "1.56 | 13.29 | 3.748 | 1.432", "1.72 | 14.67 | 5.018 | 2.631"]}, "host_crystal": {"primitive_cell_Å": ["3.1071 0.0000 0.0000", "-1.5536 2.6908 0.0000", "0.0000 0.0000 4.9789"], "supercell_matrix": [[-4, 0, 0], [1, -2, 2], [2, 5, 0]], "nearest_image_Å": 12.4, "means_over_directions_in_r²SCAN": {"optical_permittivity": 4.24, "static_permittivity": 8.23, "mean_longitudinal_optical_phonon_meV": 113}, "masses_of_one_band_and_valley_in_HSE06": {"electron": {"density_of_states": 0.3, "harmonic_mean": 0.3}, "hole": {"density_of_states": 1.6, "harmonic_mean": 0.64}}}, "notes_on_the_results": {"notes_with_values_in_HSE06_unless_they_name_another_method": ["Ge_N(+4) is never the lowest charge (a negative U), by at least 0.44 eV: +5 and +2 are equal at 1.07 eV from the valence band's edge.", "In HSE06, DD-r²SCAN, HISS and r²SCAN the charge correction of Ge_N(+5) is large or fits poorly, so the level is less sure.", "In HSE06, DD-r²SCAN, HISS and r²SCAN the charge correction of Ge_N(+4) is large or fits poorly, so the level is less sure.", "In HSE06, DD-r²SCAN, HISS and r²SCAN the carrier changes its orbital on the defect between the minima. The curves keep to one orbital, so barriers beyond that change are less sure.", "In HSE06, DD-r²SCAN, HISS and r²SCAN an atom moves by over 0.6 Å, so one straight vibration describes the change only roughly."]}, "run_times": ["HSE06 relaxation and search for lower electronic states in our DFT code, 3 runs (160 atoms): 16 to 17 s each on one H100.", "HSE06 in our DFT code: both charges' relaxations, the points of both curves, and the searches for lower electronic states (160 atoms): 195 s on one H100.", "HSE06 relaxation of the perfect supercell, and band edges in the primitive cell, in our DFT code (160 atoms): 16 s on one H200.", "HSE06 electron–phonon couplings with the band edges in our DFT code (160 atoms): 81 s on one H100.", "DD-r²SCAN in our DFT code: both charges' relaxations, the points of both curves, and the searches for lower electronic states (160 atoms): 180 s on one H100.", "DD-r²SCAN relaxation of the perfect supercell, and band edges in the primitive cell, in our DFT code (160 atoms): 17 s on one H200.", "HISS in our DFT code: both charges' relaxations, the points of both curves, and the searches for lower electronic states (160 atoms): 228 s on one H100.", "HISS relaxation of the perfect supercell, and band edges in the primitive cell, in our DFT code (160 atoms): 34 s on one H200.", "r²SCAN in our DFT code: both charges' relaxations, the points of both curves, and the searches for lower electronic states (160 atoms): 486 s on 32 vCPUs (Intel Xeon).", "r²SCAN relaxation of the perfect supercell, and band edges in the primitive cell, in our DFT code (160 atoms): 12 s on one H200."]}